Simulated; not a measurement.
{"formula": "Rb3Pr3P4S16", "space_group": "P-1", "property": "point defect", "of": {"defect": "Rb on Pr's site", "site": ["Pr", "2i", 0.2571, 0.7193, 0.2644]}, "method": {"name": "DD-RSH-CAM supercell at one k-point, with the atoms held where r²SCAN+rVV10 left them after a search in PBEsol, and corrected for its size", "program": "VASP 6.6.1, with our DFT code for the band gap and the permittivities, and pydefect 0.10.1 for the correction"}, "notes": ["Charges from +2 to −2 were calculated, in a supercell of 104 atoms whose images lie 12.8 Å apart. There, at one mean-value k-point, away from Γ, VASP relaxed 16 defect structures with PBEsol, and then, with r²SCAN+rVV10, the best at each charge that the defect held. A relaxation stops, often at its first step in the second functional, once it is predicted to gain under 4 meV more in the first or 8 meV in the second, and that gain is counted. One that runs out of steps may have up to 50 meV left. The size correction (after Kumagai and Oba) uses a static permittivity of 6.2 to 9.6 by axis. Of three sites it is on the one that is lowest at a charge of −2, by 0.24 and 0.55 eV in PBEsol. Its other charges were started only there, and on another site its levels may differ.", "The remaining notes are on the crystal's structure and ground state.", "Pr is calculated as trivalent, with its 4f electrons held in the core, so their moment and levels are left out. Its PAW file is pslibrary's, regenerated with an added f projector that was set by agreement with VASP.", "The gap in r²SCAN+rVV10 is usually too narrow, but the 4f levels that are left out, above all Pr's and Tb's, can really lie inside a wide gap, and make the real one narrower still."], "caution": "Some of these results are doubtful; see the notes after them.", "structure": {"cell": {"a": 9.267, "b": 10.505, "c": 14.499, "alpha": 83.52, "beta": 87.93, "gamma": 80.34}, "sites": [["Rb", "2i", 0.1105, 0.1901, 0.2537], ["Rb", "2i", 0.231, 0.4207, 0.6492], ["Rb", "2i", 0.2934, 0.9181, 0.923], ["Pr", "2i", 0.2462, 0.4685, 0.9978], ["Pr", "2i", 0.2571, 0.7193, 0.2644], ["Pr", "2i", 0.2681, 0.9836, 0.5254], ["P", "2i", 0.0329, 0.2791, 0.9021], ["P", "2i", 0.0528, 0.7465, 0.489], ["P", "2i", 0.4944, 0.4281, 0.1848], ["P", "2i", 0.4928, 0.0647, 0.6853], ["S", "2i", 0.0011, 0.6839, 0.9612], ["S", "2i", 0.0589, 0.9133, 0.3959], ["S", "2i", 0.0581, 0.876, 0.1244], ["S", "2i", 0.0752, 0.5581, 0.1751], ["S", "2i", 0.1279, 0.5891, 0.4228], ["S", "2i", 0.1569, 0.2522, 0.4667], ["S", "2i", 0.1799, 0.747, 0.6011], ["S", "2i", 0.252, 0.2593, 0.883], ["S", "2i", 0.2732, 0.0803, 0.7038], ["S", "2i", 0.2862, 0.6311, 0.8281], ["S", "2i", 0.3957, 0.9414, 0.1949], ["S", "2i", 0.3943, 0.2885, 0.1389], ["S", "2i", 0.43, 0.4662, 0.314], ["S", "2i", 0.4436, 0.6016, 0.0959], ["S", "2i", 0.4476, 0.1016, 0.3789], ["S", "2i", 0.4511, 0.7852, 0.4058]], "relaxed_in": "r²SCAN+rVV10", "starting_structure": "a measured one from the Crystallography Open Database"}, "values": {"stable_charges": null, "transition_levels": null}, "ground_state": {"method": "r²SCAN+rVV10", "program": "our DFT code", "energy_above_hull_meV_per_atom": 0, "magnetic_order_without_4f_moments": "none"}, "notes_on_the_results": {"notes": ["VASP then ran DD-RSH-CAM on four of the defect's structures and on the perfect cell, with the atoms held. Those are the states that were stable in r²SCAN or might become so, and the hybrid hasn't tested any other charge. The valence-band top is the perfect cell's highest level, moved by r²SCAN's step from its k-point to the true top, and the gap of 4.1 eV is DD-RSH-CAM's by our DFT code. The 4f electrons of Pr are held in the core, so any band edge, level or trapping that they would bring is left out. DD-RSH-CAM's share of exact exchange falls from 100% at short range to 23% at long range, which is the inverse of the crystal's electronic permittivity, and is half way between at 0.4 Å.", "Its levels in DD-RSH-CAM aren't settled, since not every run finished soundly.", "Counting from the valence-band top, the study from r²SCAN+rVV10's energies, in HSE06's gap of 3.3 eV, has (0/−1) unsettled at 0.31 eV; (−1/−2) at 1.27 eV. That puts (−1/−2) 2.00 eV below HSE06's conduction-band bottom. That study's energy at a charge of −1 isn't plain r²SCAN's, whose self-interaction tends to spread a carrier. The trapped hole's energy is taken from its orbital, as calculated in the same structure without that carrier.", "These further numbers aren't settled. By DD-RSH-CAM's own states, at 0, −1 and −2, (0/−1) lies 1.00 eV above the valence-band top, and (−1/−2) lies 1.28 eV above the valence-band top."], "on_the_method": {"known_error": "This sort of defect wasn't checked systematically, but donors' levels deeper than 0.1 eV were 0.4 eV from measured ones on average, and anion vacancies' 0.2 eV."}}, "run_times": {"this_property": ["Our DFT code, r²SCAN DFPT permittivity and Born charges with their ground state (52 atoms, 12 k-points, 16-point k-mesh for the field's response in a reduced basis): 17 min on 16 vCPUs (Intel Xeon).", "Our DFT code, RPA@r²SCAN dielectric matrix at one q-point with its ground state (52 atoms, 1 k-point, 5,767 empty bands, 100 eV screening cutoff): 36 min on 16 vCPUs (Intel Xeon).", "Our DFT code, DD-RSH-CAM single point (52 atoms, 4 k-points): 13 min on 32 vCPUs (Intel Xeon).", "Our DFT code, DD-RSH-CAM's screened stand-in single point with band energies (52 atoms, 4 k-points, bands at 3 k-points): 16 min on 32 vCPUs (Intel Xeon).", "Our DFT code, r²SCAN single point, 2 runs (52 atoms): 21 s (8 k-points) and 33 s (32 k-points) on 16 vCPUs (Intel Xeon).", "Our DFT code, r²SCAN single point with band energies, 4 runs (52 atoms): from 17 s (18 k-points, bands at 4 k-points) to 90 s (8 k-points, bands at 41 k-points) on 16 vCPUs (Intel Xeon), summing to 3.5 min.", "Our DFT code, HSE06 single point with band energies (52 atoms, 4 k-points, bands at 3 k-points): 13 min on 32 vCPUs (Intel Xeon).", "Our DFT code, r²SCAN DFPT Γ-point phonons, permittivity and Born charges with their ground state (52 atoms, 12 k-points, 16-point k-mesh for the field's response in a reduced basis): 2.4 h on 16 vCPUs (AMD EPYC).", "pydefect, finite-size charge corrections, 26 runs: 2 to 13 s each on 4 vCPUs, summing to 93 s.", "Its runs, timed or not, include those on the perfect crystal, and the semilocal search for the defect's structures."]}}